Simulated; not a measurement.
{"formula": "La2RhIr4B4", "space_group": "Fmmm", "property": "electric field gradients and quadrupole couplings", "method": {"name": "r²SCAN", "program": "dft", "known_error": "These runs use's own PAW data, which differ from the ground state's."}, "notes": ["The gradients are for atoms at rest. Vzz is the tensor's principal value of largest size. A coupling is the size of eQVzz/h, for the isotope's tabulated quadrupole moment Q (Stone, IAEA, INDC(NDS)-0833, 2021). A site's number counts its element's sites in the structure's order.", "Spin–orbit coupling is left out, which can move the gradients at and beside Ir. In our tests it moved some heavy elements' by next to nothing, and Bi's in Bi₂Se₃ by over half."], "caution": "Some of these results are doubtful; see the notes after them.", "values": {"sites": {"La": {"Vzz_1e21_V_per_m2": -21.0, "asymmetry": 0.93, "isotope": "139La", "quadrupole_coupling_size_MHz": 104, "highest_NQR_line_MHz": 20.3}, "Rh": {"Vzz_1e21_V_per_m2": -7.17, "asymmetry": 0.51}, "Ir1": {"Vzz_1e21_V_per_m2": 17.3, "asymmetry": 0.22, "Vzz_axis": "along b", "isotope": "191Ir", "quadrupole_coupling_size_MHz": 341, "highest_NQR_line_MHz": 172}, "Ir2": {"Vzz_1e21_V_per_m2": 18.5, "asymmetry": 0.18, "Vzz_axis": "along b", "isotope": "191Ir", "quadrupole_coupling_size_MHz": 365, "highest_NQR_line_MHz": 183}, "B": {"Vzz_1e21_V_per_m2": 0.59, "asymmetry": 0.41, "isotope": "11B", "quadrupole_coupling_size_MHz": 0.576, "highest_NQR_line_MHz": 0.296}}}, "structure": {"cell": {"a": 5.555, "b": 10.099, "c": 11.346}, "sites": [["La", "8i", 0, 0, 0.3588], ["Rh", "4a", 0, 0, 0], ["Ir", "8e", 0.25, 0.25, 0], ["Ir", "8f", 0.25, 0.25, 0.25], ["B", "16m", 0, 0.1621, 0.1299]], "relaxed_in": "r²SCAN", "starting_structure": "a calculated one from the Open Quantum Materials Database"}, "ground_state": {"method": "r²SCAN", "program": "dft", "energy_above_hull_meV_per_atom": 18, "magnetic_order": "none"}, "notes_on_the_results": {"notes": ["By Löwdin's projections in the DFT code, Ir1's d orbitals hold 7.84 electrons, and dxy + dx²−y² − (dxz + dyz)/2 − dz² is −0.19, with z along the axis of Vzz; Ir2's d orbitals hold 7.80 electrons, and dxy + dx²−y² − (dxz + dyz)/2 − dz² is −0.34, with z along the axis of Vzz. These counts move charge from anions to cations, so they compare only between sites with like neighbours, and to about 0.03 electron. A positive imbalance makes Vzz more positive, but uneven p orbitals, which aren't counted, often outweigh it.", "The gradient at Ir1 and Ir2 is less sure than the known error says.", "At La, Rh and B, a coarser mesh of k-points may change the gradient by up to a quarter, or by 0.04 × 10²¹ V/m² where it is small.", "Where the asymmetry is near 1, Vzz's sign and axis say little."]}, "run_times": {"this_property": ["r²SCAN single point with electric field gradients (11 atoms, 1,372 k-points): 27 s on 4 vCPUs (AMD EPYC).", "r²SCAN single point with electric field gradients on a coarser k-mesh as a check (11 atoms, 640 k-points): 37 s on 4 vCPUs (Intel Xeon).", "r²SCAN single point (11 atoms, 640 k-points): 10 s on 16 vCPUs (AMD EPYC).", "Together these used 6.9 vCPU-minutes."]}}